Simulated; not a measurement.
{"formula": "Cu2HgIn2S5", "space_group": "Cm", "property": "point defect", "of": {"defect": "Li on Hg's site"}, "method": {"name": "HSE06 supercell at one k-point, with the atoms held where r²SCAN left them after a search in PBEsol, and corrected for its size", "program": "VASP 6.6.1, with our DFT code for the band gap and the permittivities, our DFT code for the step to the valence-band top, and pydefect 0.10.1 for the correction", "known_error": "Only two deep acceptors' levels were checked, which were 0.06 and 0.13 eV deeper than measured; those tests had no host whose gap r²SCAN closes. Any check of this hybrid's levels against measurement, here or in the notes, used r²SCAN's step from the supercell's highest filled level to the valence-band top. None was repeated with the hybrid's own step, which is used here. That step is calculated in our DFT code, and is taken to be the same in VASP."}, "notes": ["Charges from +1 to −1 were calculated, in a supercell of 50 atoms whose images lie 9.7 Å apart. There, at one mean-value k-point, away from Γ, VASP relaxed eight defect structures with PBEsol, and then, with r²SCAN, the best at each charge that the defect held. A relaxation stops, often at its first step in the second functional, once it is predicted to gain under 4 meV more in the first or 8 meV in the second, and that gain is counted. One that runs out of steps may have up to 50 meV left. The size correction (after Kumagai and Oba) uses a static permittivity of 13.9 to 15.8 by axis, from our DFT code's perturbation theory with r²SCAN. That functional gives this crystal next to no gap, so the permittivity is a rough one, from a coarse k-mesh that avoids the points of high symmetry.", "A shallow level's depth isn't the hybrid's own, since the model takes its mass and permittivity from the study in r²SCAN.", "The remaining notes are on the crystal's structure and ground state.", "r²SCAN puts Cu's and Ag's filled d levels too high, so such a compound's gap is typically 0.6 to 1.1 eV too narrow, and can close."], "caution": "Some of these results are doubtful; see the notes after them.", "structure": {"cell": {"a": 20.693, "b": 3.966, "c": 5.594, "beta": 105.4}, "sites": [["Cu", "2a", 0, 0, 0], ["Cu", "2a", 0.1904, 0, 0.1943], ["Hg", "2a", 0.4031, 0, 0.4162], ["In", "2a", 0.5949, 0, 0.6054], ["In", "2a", 0.7924, 0, 0.8068], ["S", "2a", 0.0946, 0, 0.3321], ["S", "2a", 0.2857, 0, 0.526], ["S", "2a", 0.4997, 0, 0.7936], ["S", "2a", 0.6939, 0, 0.9818], ["S", "2a", 0.9012, 0, 0.1216]], "relaxed_in": "r²SCAN", "starting_structure": "a calculated one, made by putting other elements into a structure from the Materials Project or the Crystallography Open Database and relaxing it with the learned potential PET-OMat"}, "values": {"host_band_gap_eV": 0.74, "stable_charges": [0, -1], "transition_levels": [{"charges": "0/-1", "above_valence_band_eV": 0.03, "below_conduction_band_eV": 0.72, "kind": "shallow acceptor"}]}, "ground_state": {"method": "r²SCAN", "program": "our DFT code", "energy_above_hull_meV_per_atom": 13, "magnetic_order": "none"}, "notes_on_the_results": {"notes": ["VASP then ran HSE06 on two of the defect's structures and on the perfect cell, with the atoms held. Those are the states that were stable in r²SCAN or might become so, and the hybrid hasn't tested any other charge. The valence-band top is the perfect cell's highest level, moved by HSE06's own step from its k-point to the true top, and the gap of 0.7 eV is HSE06's by our DFT code. Spin–orbit coupling is left out, and may narrow that gap by up to a few tenths of an eV. The step from the perfect cell's highest filled level to the valence-band top is 0.43 eV, by two HSE06 runs in our DFT code on r²SCAN's structures: the perfect supercell at its one k-point, and the crystal's own cell on a k-mesh. Having only one k-point shifts that level, usually downwards through the exact exchange, and counting the step from it cancels that error.", "As the Fermi level rises through the gap, the defect's charge goes from 0 to −1. (0/−1) is shallow: no deeper state of its hole was found, and a hydrogen-like model with a calculated band mass of 0.43 free-electron masses binds it by roughly 0.027 eV. No positive state was found to be stable in the gap.", "Counting from the valence-band top, the study from r²SCAN's energies, in the same gap, has (0/−1) at 0.41 eV.", "At a charge of −1, it has 4 S at 2.40 to 2.53 Å, where Hg had 4 S at 2.49 to 2.66 Å.", "With so narrow a gap in r²SCAN the bands are far from parabolic, so the band mass is rough, and so is a shallow level's depth. Only the nearest neighbours are listed, so longer bonds may be left out."]}, "run_times": {"this_property": ["Our DFT code, r²SCAN single point (10 atoms, 40 k-points): 10 s on 4 vCPUs (AMD EPYC).", "Our DFT code, HSE06 single point with band energies, 2 runs (10 atoms, 100 k-points): 4.4 min (bands at 1 k-point) and 7.2 min (bands at 5 k-points) on 16 vCPUs (AMD EPYC).", "Our DFT code, HSE06 single point (10 atoms, 100 k-points): 3.1 min on 16 vCPUs (AMD EPYC).", "Our DFT code, r²SCAN single point with band energies (10 atoms, 100 k-points, bands at 4 k-points): 22 s on 4 vCPUs (AMD EPYC).", "Our DFT code, r²SCAN DFPT permittivity and Born charges with their ground state (10 atoms, 48 k-points): 2.5 min on 16 vCPUs (AMD EPYC).", "Our DFT code, r²SCAN DFPT Γ-point phonons with their ground state (10 atoms, 48 k-points): 17 min on 16 vCPUs (AMD EPYC).", "pydefect, finite-size charge corrections, 8 runs: 2 to 3 s each on 4 vCPUs, summing to 19 s.", "Our DFT code, HSE06 single point of the perfect supercell for the step to the valence-band top (50 atoms, 1 k-point): 38 s on 16 vCPUs (Intel Xeon).", "Our DFT code, HSE06 single point with band edges for the step to the valence-band top (10 atoms, 105 k-points): 87 s on 16 vCPUs (Intel Xeon).", "Its runs, timed or not, include those on the perfect crystal, and the semilocal search for the defect's structures."]}}